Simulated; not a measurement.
{"formula": "Cu6As4S9", "space_group": "P1", "property": "point defect", "of": {"defect": "S vacancy", "site": ["S", "1a", 0.2493, 0.4914, 1.0094]}, "method": {"name": "DD-RSH-CAM supercell at one k-point, with the atoms held where r²SCAN left them after a search in PBEsol, and corrected for its size", "program": "VASP 6.6.1, with our DFT code for the band gap and the permittivities, and pydefect 0.10.1 for the correction", "known_error": "Seven anion vacancies' levels were 0.2 eV from measured ones on average."}, "notes": ["The remaining notes are on the crystal's structure and ground state.", "r²SCAN puts Cu's and Ag's filled d levels too high, so such a compound's gap is typically 0.6 to 1.1 eV too narrow, and can close."], "caution": "Some of these results are doubtful; see the notes after them.", "structure": {"cell": {"a": 9.078, "b": 9.07, "c": 9.829, "alpha": 90.11, "beta": 107.75, "gamma": 109.44}, "sites": [["Cu", "1a", 0, 0, 0], ["Cu", "1a", 0.0441, 0.3502, 0.8063], ["Cu", "1a", 0.1327, 0.0503, 0.3971], ["Cu", "1a", 0.3369, 0.4508, 0.5994], ["Cu", "1a", 0.378, 0.7764, 0.4043], ["Cu", "1a", 0.4468, 0.143, 0.1904], ["Cu", "1a", 0.4979, 0.4978, 0.9969], ["Cu", "1a", 0.5759, 0.1692, 0.6014], ["Cu", "1a", 0.647, 0.5259, 0.3848], ["Cu", "1a", 0.6911, 0.9051, 0.1918], ["Cu", "1a", 0.8043, 0.5962, 0.8066], ["Cu", "1a", 0.8518, 0.9369, 0.6099], ["As", "1a", 0.091, 0.6983, 0.6134], ["As", "1a", 0.1764, 0.3894, 0.2177], ["As", "1a", 0.2558, 0.7536, 0.999], ["As", "1a", 0.2811, 0.0657, 0.7817], ["As", "1a", 0.5095, 0.8319, 0.7843], ["As", "1a", 0.756, 0.2549, 1.0007], ["As", "1a", 0.8713, 0.2854, 0.3738], ["As", "1a", 0.9286, 0.6106, 0.2052], ["S", "1a", 0.054, 0.1022, 0.8004], ["S", "1a", 0.0816, 0.4387, 0.5982], ["S", "1a", 0.1313, 0.7963, 0.3941], ["S", "1a", 0.2015, 0.1509, 0.2019], ["S", "1a", 0.2493, 0.4914, 1.0094], ["S", "1a", 0.3359, 0.1976, 0.6002], ["S", "1a", 0.4014, 0.5328, 0.3963], ["S", "1a", 0.4363, 0.8856, 0.2058], ["S", "1a", 0.4889, 0.2433, 0.9887], ["S", "1a", 0.549, 0.5988, 0.7955], ["S", "1a", 0.5932, 0.9258, 0.5995], ["S", "1a", 0.6343, 0.2735, 0.4048], ["S", "1a", 0.6999, 0.6543, 0.1972], ["S", "1a", 0.7409, 0.9893, 0.9866], ["S", "1a", 0.7831, 0.3352, 0.7942], ["S", "1a", 0.8367, 0.6815, 0.5946], ["S", "1a", 0.8799, 0.0429, 0.4027], ["S", "1a", 0.9964, 0.7473, 0.0107]], "relaxed_in": "r²SCAN", "starting_structure": "a measured one from the Crystallography Open Database"}, "values": {"host_band_gap_eV": 1.28, "stable_charges": [0], "further_charges_may_be_stable": true, "transition_levels": []}, "ground_state": {"method": "r²SCAN", "program": "our DFT code", "energy_above_hull_meV_per_atom": 32, "magnetic_order": "none"}, "notes_on_the_results": {"notes": ["Those differ slightly, which adds to the error of any difference between the runs, and can by itself fail a check.", "Charges from +2 to 0 were calculated, in a supercell of 76 atoms whose images lie 10.5 Å apart. There, at one mean-value k-point, away from Γ, VASP relaxed eight defect structures with PBEsol, and then, with r²SCAN, the best at each charge that the defect held. A relaxation stops, often at its first step in the second functional, once it is predicted to gain under 4 meV more in the first or 8 meV in the second, and that gain is counted. One that runs out of steps may have up to 50 meV left. The size correction (after Kumagai and Oba) uses a static permittivity of 13.0 to 15.3 by axis, from our DFT code's perturbation theory with r²SCAN. That functional gives this crystal a direct gap of only 0.52 eV, so the permittivity is a rough one, from a coarse k-mesh that avoids the points of high symmetry. Of three sites it is on the one that is lowest at a charge of +2, by 0.32 and 0.43 eV in PBEsol. Its other charges were started only there, and on another site its levels may differ. Of the 18 sites that S has, only three were calculated.", "VASP then ran DD-RSH-CAM on one of the defect's structures and on the perfect cell, with the atoms held. Those are the states that were stable in r²SCAN or might become so, and the hybrid hasn't tested any other charge. The valence-band top is the perfect cell's highest level, moved by r²SCAN's step from its k-point to the true top, and the gap of 1.3 eV is DD-RSH-CAM's by our DFT code. DD-RSH-CAM's share of exact exchange falls from 100% at short range to 8% at long range, which is the inverse of the crystal's electronic permittivity, and is half way between at 0.4 Å. In our tests DD-RSH-CAM gives Cu₂O its measured gap, but makes those of CuCl, CuBr and CuI 0.5 to 0.8 eV too wide.", "The defect seems to be neutral at every Fermi level, with no level found in the gap. No positive state was found to be stable in the gap. No negative state was found to be stable in the gap.", "Counting from the valence-band top, the study from r²SCAN's energies, in HSE06's gap of 1.1 eV, has no level in the gap.", "At a charge of 0, its 2 nearest Cu (at first 2.28 Å away) move about 0.6 Å outwards, and its 2 nearest As (at first 2.36 to 2.43 Å away) move by up to 0.5 Å inwards.", "No run was made at a negative charge, since the search stops where PBEsol shows no level of the defect's own for more electrons, so such a state isn't ruled out.", "The study in r²SCAN has these doubts, which the hybrid hasn't tested. With the Fermi level at the conduction-band bottom, As on S's site and a distant vacancy of As together cost 2.1 eV less, so there this vacancy may turn into such a pair. A separate search, for the crystal's doping limits, found this defect lower, with a formation energy at the valence-band top of 2.50 eV at a charge of −2, though perhaps on another site. So a stable charge or a level may be missing or wrong here."]}, "run_times": {"this_property": ["Our DFT code, r²SCAN DFPT permittivity and Born charges with their ground state (38 atoms, 60 k-points, further k-points of its own for the field's response): 16 min on 16 vCPUs (AMD EPYC).", "Our DFT code, RPA@r²SCAN dielectric matrix at one q-point with its ground state (38 atoms, 1 k-point, 3,012 empty bands, 100 eV screening cutoff): 3.5 min on 16 vCPUs (Intel Xeon).", "Our DFT code, DD-RSH-CAM single point (38 atoms, 12 k-points): 11 min on 32 vCPUs (Intel Xeon).", "Our DFT code, DD-RSH-CAM's screened stand-in single point with band energies (38 atoms, 12 k-points, bands at 3 k-points): 14 min on 32 vCPUs (Intel Xeon).", "Our DFT code, r²SCAN single point (38 atoms, 18 k-points): 11 s on 16 vCPUs (AMD EPYC).", "Our DFT code, HSE06 single point with band energies (38 atoms, 12 k-points, bands at 3 k-points): 6.2 min on 32 vCPUs (AMD EPYC).", "Our DFT code, r²SCAN single point with band energies (38 atoms, 36 k-points, bands at 4 k-points): 49 s on 16 vCPUs (AMD EPYC).", "Our DFT code, r²SCAN DFPT permittivity and Born charges with their ground state (38 atoms, 12 k-points): 25 min on 16 vCPUs (AMD EPYC).", "Our DFT code, r²SCAN DFPT Γ-point phonons with their ground state (38 atoms, 12 k-points): 8.3 min on 16 vCPUs (AMD EPYC).", "pydefect, finite-size charge corrections, 5 runs: 2 s each on 4 vCPUs, summing to 10 s.", "Its runs, timed or not, include those on the perfect crystal, and the semilocal search for the defect's structures."]}}